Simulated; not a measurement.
{"formula": "Y6FeGe2", "space_group": "P-62m", "property": "Bader charges", "method": {"name": "r²SCAN, with Bader's analysis of the density", "program": "our DFT code", "known_error": "In our tests on over 100 crystals, our DFT code's and VASP's mean charges of an element differed by 0.01 e in the median, and by about 0.3 e at most, in perchlorates, where our DFT code's match a calculation with all the electrons."}, "notes": ["Sites are numbered by element in the order of the structure's list, and are given only where an element's atoms differ by 0.05 e or more.", "A Bader charge is not an oxidation state: in a salt it's usually smaller, and in an alloy it also counts how the atoms share the space.", "Our own script averages the atoms' charges, and gives any maximum of the density on a bond between two like atoms of a non-metal or metalloid to those atoms.", "Electrons between the atoms, as in an electride, count as an atom's unless the density has a maximum there.", "The remaining notes are on the crystal's structure and ground state.", "r²SCAN puts the magnetic metals Cr, Fe and Co too low in energy beside many of their compounds, so one that has been made can seem unstable, most of all where that element is among its competing phases.", "r²SCAN can give a metal moments that are too large, or that the real one lacks, and can choose the wrong order."], "structure": {"cell": {"a": 7.867, "c": 4.309}, "sites": [["Y", "3f", 0.4124, 0, 0], ["Y", "3g", 0.7515, 0, 0.5], ["Fe", "1a", 0, 0, 0], ["Ge", "2d", "1/3", "2/3", 0.5]], "relaxed_in": "r²SCAN", "starting_structure": "a calculated one from the Alexandria database"}, "values": {"mean_charges_e": {"Y": 1.3, "Fe": -3.02, "Ge": -2.38}, "charges_of_unlike_sites_e": {"Y1": 1.4, "Y2": 1.19}, "mean_basin_volumes_Å3": {"Y": 19.5, "Fe": 38.6, "Ge": 37.5}}, "ground_state": {"method": "r²SCAN", "program": "our DFT code", "energy_above_hull_meV_per_atom": 65, "magnetic_order": "ferrimagnetic"}, "run_times": {"this_property": ["Our DFT code, r²SCAN single point with Bader charges (9 atoms, 576 k-points, spin-polarised): 43 s on 16 vCPUs (AMD EPYC)."]}}